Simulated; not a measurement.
{"formula": "ZnSnN2", "space_group": "I-42d", "property": "point defect", "of": {"defect": "Sn on Zn's site"}, "method": {"name": "HSE06 supercell at one k-point, with the atoms held where r²SCAN left them after a search in PBEsol, and corrected for its size", "program": "VASP 6.6.1, with our DFT code for the band gap and the permittivities, and pydefect 0.10.1 for the correction", "known_error": "This sort of defect wasn't checked systematically, but donors' levels deeper than 0.1 eV were 0.3 eV from measured ones on average, and anion vacancies' 0.5 eV."}, "notes": ["Only the nearest neighbours are listed, so longer bonds may be left out.", "A shallow level's depth isn't the hybrid's own, since the model takes its mass and permittivity from the study in r²SCAN."], "caution": "Some of these results are doubtful; see the notes after them.", "structure": {"cell": {"a": 4.745, "c": 9.575}, "sites": [["Zn", "4a", 0, 0, 0], ["Sn", "4b", 0, 0, 0.5], ["N", "8d", 0.2468, 0.25, 0.125]], "relaxed_in": "r²SCAN", "starting_structure": "a calculated one from the Open Quantum Materials Database"}, "values": {"host_band_gap_eV": 1.17, "stable_charges": [2, 1, 0], "further_charges_may_be_stable": true, "transition_levels": [{"charges": "+2/+1", "above_valence_band_eV": 1.14, "below_conduction_band_eV": 0.03, "kind": "shallow donor"}, {"charges": "+1/0", "above_valence_band_eV": 1.17, "below_conduction_band_eV": 0.0, "kind": "shallow donor"}]}, "ground_state": {"method": "r²SCAN", "program": "our DFT code", "energy_above_hull_meV_per_atom": 8, "magnetic_order": "none"}, "notes_on_the_results": {"notes": ["Charges from +2 to 0 were calculated, in a supercell of 64 atoms whose images lie 9.5 Å apart. There, at one mean-value k-point, away from Γ, VASP relaxed seven defect structures with PBEsol, and then, with r²SCAN, the best at each charge that the defect held. A relaxation stops, often at its first step in the second functional, once it is predicted to gain under 4 meV more in the first or 8 meV in the second, and that gain is counted. One that runs out of steps may have up to 50 meV left. The size correction (after Kumagai and Oba) uses a static permittivity of 12.5 to 12.8 by axis, from our DFT code's perturbation theory with r²SCAN. That functional gives this crystal a direct gap of only 0.39 eV, so the permittivity is a rough one, from a coarse k-mesh that avoids the points of high symmetry.", "VASP then ran HSE06 on two of the defect's structures and on the perfect cell, with the atoms held. Those are the states that were stable in r²SCAN or might become so, and the hybrid hasn't tested any other charge. The valence-band top is the perfect cell's highest level, moved by r²SCAN's step from its k-point to the true top, and the gap of 1.2 eV is HSE06's by our DFT code. These values leave out spin–orbit coupling, which hardly changes the ground state's gap.", "As the Fermi level rises through the gap, the defect's charge goes from +2 to +1, then 0. (+2/+1) is shallow: no deeper state of its electron was found, and a hydrogen-like model with a calculated band mass of 0.087 free-electron masses binds it by roughly 0.03 eV. (+1/0) is shallow: no deeper state of its electron was found, and a hydrogen-like model with a calculated band mass of 0.087 free-electron masses binds it by under 0.01 eV. No negative state was found to be stable in the gap.", "Counting from the valence-band top, the study from r²SCAN's energies, in the same gap, has (+2/+1) shallow, about 0.03 eV from the conduction-band bottom by a hydrogen-like model; (+1/0) shallow, under 0.01 eV from the conduction-band bottom by a hydrogen-like model.", "At a charge of +2, it has 4 N at 2.07 Å, where Zn had 4 N at 2.05 Å.", "In HSE06 some of the charge is in a band at a charge of +1, so that state is left out.", "No run was made at a negative charge, since the search stops where PBEsol shows no level of the defect's own for more electrons, so such a state isn't ruled out.", "These further numbers aren't settled. A state at a charge of +1 isn't counted, since some of the charge is in a band. If it is counted, then by HSE06's own states, at +2 and +1, (+2/+1) lies 0.54 eV inside the conduction band. The energy of so spread an electron depends on the cell. At its one k-point, the perfect crystal's lowest empty level lies 1.25 eV above the conduction-band bottom, and the electron gains up to 0.15 eV by exchange with itself.", "The remaining notes are on the crystal's structure and ground state.", "The crystal lies 8 meV per atom above another structure of this formula, one from the Materials Project in space group Pna2_1.", "In r²SCAN, a gap as narrow as this crystal's is often half the real one, or less."]}, "run_times": {"this_property": ["Our DFT code, r²SCAN single point (8 atoms, 75 k-points): 5 s on 4 vCPUs (AMD EPYC).", "Our DFT code, HSE06 single point (8 atoms, 147 k-points): 7.5 min on 16 vCPUs (AMD EPYC).", "Our DFT code, r²SCAN single point with band energies (8 atoms, 6×6×6 k-mesh, bands at 4 k-points): 9 s on 4 vCPUs (AMD EPYC).", "Our DFT code, r²SCAN DFPT permittivity and Born charges with their ground state (8 atoms, 75 k-points): 3.1 min on 4 vCPUs (AMD EPYC).", "Our DFT code, r²SCAN DFPT Γ-point phonons with their ground state (8 atoms, 75 k-points): 10 min on 4 vCPUs (AMD EPYC).", "pydefect, finite-size charge corrections, 7 runs: 2 s each on 4 vCPUs, summing to 14 s.", "Its runs, timed or not, include those on the perfect crystal, and the semilocal search for the defect's structures."]}}